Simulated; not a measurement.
{"material": "amorphous SiO₂/largely crystalline HfO₂ with an oxide layer of 75% Ge and 25% Sc", "family": "dipole layers between amorphous silica and largely crystalline hafnia", "design": {"dopant": "Ge", "codopant": "Sc", "share": 25}, "added_cations_1e14_per_cm2": {"Ge": 5.44, "Sc": 1.81}, "method": "Learned potentials made this structure. NEP89 quenched the two films, and PET-MAD relaxed them, and then, with every mass set to 25 u, melted the middle of the stack at 5000 K, held it at 3200 K for 4.5 ps, cooled it to 1400 K in 9 ps and then to 100 K, and relaxed it. r²SCAN at 500 eV (PAW, Γ point, dipole correction) then relaxed it for up to 12 steps, towards 0.12 eV/Å. Atoms tagged 0 stayed where the potentials put them, and those tagged 2 moved as one body. The undoped stacks' and crystalline oxides' values were calculated beforehand in the DFT code, with the same PAW files. A threshold shift is the vacuum step of a blank, which is the same stack with a layer of HfO₂, less this stack's.", "check_against_measurements": "This method missed its check: for six elements, differences between mean shifts were 0.32 V off, where 0.25 was allowed and predicting no change gives 0.44. That supports a large change's direction, and not its size. The other quantities are unchecked. No measured shift was compared for Ge. Measured with Sc alone, in other stacks: −0.05 V for a whole film of its oxide, with fixed charge taken out (Adachi et al., ECS Transactions 11(4), 157, 2007).", "limits": "There is no silicon channel, gate metal or fixed charge, and the layer was put at the interface by hand. The potentials have no explicit long-range electrostatics. PET-MAD's energies favour large dipoles more than r²SCAN's do, so it probably exaggerates differences between layers. The slab's free faces can set its gap. The melt's height is fixed by an assumed volume for each oxide, which the added thickness mostly repeats.", "note": "This is one small glass. Its step scatters from glass to glass by 0.6 to 1.2 V, depending on the layer, so only the mean of many is a prediction. A state's shares are as the DFT code divides it among the atoms, and another division would give other shares.", "zero_of_the_shifts": "The blank only adds HfO₂ to HfO₂, which should shift nothing, yet its vacuum step lies 0.26 ± 0.05 V from that of the stack with no layer, for an unknown cause. So the zero of these shifts is unsure by about that much, and those from the blank were mostly more negative than the measured ones. This layer's mean shift is negative from the blank and positive from the stack with no layer, so the calculation doesn't show which way it moves a threshold.", "threshold_shift_of_all_cells_V": {"mean": -0.176, "standard_error": 0.079, "cells": 125, "mean_from_the_stack_with_no_layer": 0.093}, "r2SCAN": {"vacuum_step_hafnia_less_silica_eV": -2.066, "slab_gap_eV": 4.004, "highest_filled_state_shares": {"O": 0.96, "Si": 0.02, "Hf": 0.02, "Ge": 0.0, "Sc": 0.0}, "lowest_empty_state_shares": {"O": 0.41, "Si": 0.0, "Hf": 0.55, "Ge": 0.03, "Sc": 0.01}, "threshold_shift_V": 0.389, "largest_force_left_eV_per_angstrom": 0.649, "dopants": {"Ge": {"effective_coordination_number": 4.54, "oxygen_bond_angstrom": 1.802, "share_of_its_oxygens_on_Si": 0.19, "share_of_its_oxygens_on_Hf": 0.73}, "Sc": {"effective_coordination_number": 4.63, "oxygen_bond_angstrom": 2.066, "share_of_its_oxygens_on_Si": 0.0, "share_of_its_oxygens_on_Hf": 0.8}}, "Si_O_Si_bridges": 43, "oxygens_on_one_Si": 10, "O_O_bonds": 0}, "structure_from_the_learned_potentials": {"cell_angstrom": [10.5, 10.5, 29.0], "elements": "O O O O Si O O Si Si Si O O Si O O O O Si Si O O O O O Si Si O Si O O O O O Si Si Si O Si Si Si Si O O O O O O Si O O O O O O O O O O Si Si Si O O Si O O Si O O O Si O O O Hf O O Hf O O O Hf O O Hf O Hf Hf O O O O Hf Hf Hf O O O Hf Hf O O O O O O O Hf Hf Hf Hf O O Hf Hf O O O O Hf O O Hf Hf O Hf O Hf O O O Hf O O O O O O Hf O O O O O Ge O Ge O O O O O O O O O Ge O Sc Sc O Ge O Ge O Ge O", "tags": "01001011111001110110111010011010100000000111001001101010000100000110111021211212122221222112111221122222221111111222111112112112121212122222121111111111111111111111111", "positions_angstrom": [[6.782, 2.084, 7.418], [9.332, 8.468, 10.475], [2.41, 1.189, 8.216], [6.141, 0.869, 5.179], [1.041, 6.378, 11.878], [6.708, 7.78, 6.447], [5.145, 7.286, 12.285], [10.484, 0.881, 11.433], [9.99, 5.287, 9.667], [6.042, 9.391, 15.707], [0.833, 4.863, 12.545], [4.824, 8.987, 5.3], [7.979, 6.825, 6.865], [4.83, 2.087, 11.91], [4.406, 6.201, 9.941], [0.668, 6.189, 10.319], [10.348, 5.186, 8.1], [2.473, 0.33, 9.624], [8.25, 7.512, 9.743], [9.706, 1.882, 7.821], [1.443, 0.868, 10.74], [0.003, 7.991, 15.633], [8.56, 5.956, 10.089], [5.014, 4.557, 7.616], [5.212, 0.783, 11.019], [10.426, 5.354, 6.485], [1.465, 5.712, 6.033], [10.083, 3.79, 12.13], [2.134, 9.301, 9.237], [2.702, 5.34, 8.311], [9.904, 3.898, 10.516], [10.083, 3.88, 5.928], [10.442, 2.209, 12.369], [9.359, 0.531, 8.655], [7.016, 2.098, 5.806], [4.957, 0.007, 5.907], [5.346, 5.989, 5.357], [6.513, 0.741, 8.275], [1.21, 9.049, 7.939], [5.143, 7.518, 5.967], [9.977, 2.309, 6.274], [6.767, 7.989, 10.166], [10.111, 10.082, 12.358], [9.075, 4.196, 13.314], [9.336, 6.486, 5.99], [7.905, 10.429, 8.294], [3.895, 0.229, 10.313], [2.366, 6.455, 7.184], [0.948, 1.643, 5.94], [5.881, 10.108, 11.91], [6.197, 1.168, 9.793], [7.331, 5.355, 7.054], [0.011, 7.437, 12.586], [8.602, 1.874, 5.466], [4.504, 3.655, 9.925], [1.222, 7.476, 7.729], [6.362, 3.542, 5.405], [3.753, 7.246, 6.83], [2.174, 0.802, 6.62], [4.007, 6.363, 11.526], [5.979, 4.816, 6.335], [10.334, 9.829, 8.214], [5.356, 10.391, 7.504], [4.13, 4.898, 8.932], [1.809, 9.721, 6.591], [2.544, 6.982, 11.916], [4.89, 3.685, 11.546], [3.577, 0.885, 5.799], [9.41, 0.918, 10.22], [7.069, 2.684, 14.92], [9.479, 8.605, 12.088], [8.545, 7.534, 8.185], [7.652, 5.561, 21.995], [9.522, 0.065, 16.141], [2.4, 6.68, 22.292], [0.198, 9.726, 19.052], [2.359, 6.708, 20.13], [9.402, 1.428, 22.293], [2.168, 10.371, 17.131], [7.649, 8.087, 21.803], [7.954, 8.377, 12.681], [4.15, 4.096, 23.392], [4.142, 2.84, 21.808], [5.9, 8.052, 23.754], [2.399, 1.431, 22.293], [7.433, 1.964, 18.022], [5.902, 6.678, 22.286], [4.149, 9.345, 23.389], [2.402, 5.246, 23.821], [2.58, 9.246, 19.554], [1.732, 2.92, 15.38], [0.647, 8.086, 21.805], [7.514, 8.16, 19.68], [0.868, 1.139, 15.982], [4.184, 2.713, 19.582], [5.903, 5.244, 23.815], [0.648, 2.837, 21.81], [7.97, 4.788, 18.672], [8.88, 8.689, 16.717], [5.901, 1.429, 22.291], [9.401, 2.801, 23.763], [2.398, 8.053, 23.761], [5.9, 10.493, 23.818], [2.401, 10.495, 23.819], [4.15, 0.314, 21.999], [7.65, 2.836, 21.807], [3.351, 4.427, 17.302], [3.284, 9.62, 15.56], [7.517, 3.047, 19.701], [0.66, 7.88, 19.568], [6.03, 0.295, 18.294], [9.839, 2.524, 15.672], [0.87, 1.716, 18.083], [0.65, 9.342, 23.39], [7.651, 9.341, 23.388], [9.401, 10.491, 23.82], [7.319, 7.203, 17.908], [6.012, 6.849, 20.174], [0.137, 4.673, 18.786], [8.137, 1.676, 16.18], [9.35, 7.179, 20.283], [7.651, 0.312, 22.001], [6.066, 5.691, 17.975], [6.195, 4.271, 14.368], [9.399, 8.05, 23.758], [0.697, 2.986, 19.64], [2.313, 1.49, 20.095], [7.652, 4.095, 23.388], [5.63, 4.053, 19.229], [9.399, 5.244, 23.817], [7.313, 8.438, 15.527], [0.651, 4.093, 23.394], [1.643, 6.755, 17.778], [5.899, 2.804, 23.759], [2.591, 4.102, 19.641], [0.651, 0.31, 22.0], [0.652, 5.559, 22.001], [2.399, 2.804, 23.765], [9.402, 6.678, 22.288], [4.142, 8.089, 21.805], [9.365, 2.247, 20.098], [4.149, 5.563, 22.0], [5.79, 9.411, 19.728], [9.795, 7.298, 17.995], [2.902, 4.167, 15.639], [6.234, 5.318, 16.069], [1.378, 7.047, 16.011], [3.817, 4.826, 12.063], [1.937, 0.184, 14.633], [4.375, 1.434, 18.131], [9.392, 5.262, 16.231], [5.005, 9.293, 17.03], [4.994, 9.531, 14.508], [4.251, 6.572, 18.351], [1.616, 5.437, 15.28], [2.822, 7.774, 15.421], [6.391, 8.447, 11.826], [6.209, 4.218, 12.319], [4.238, 8.12, 19.753], [10.363, 4.255, 14.88], [6.643, 0.332, 16.186], [1.724, 0.156, 18.851], [4.277, 3.943, 14.645], [9.388, 5.559, 17.923], [7.926, 9.656, 18.321], [2.777, 5.605, 18.63], [5.981, 1.65, 20.16]]}, "structure_after_r2SCAN": {"cell_angstrom": [10.5, 10.5, 29.0], "elements": "O O O O Si O O Si Si Si O O Si O O O O Si Si O O O O O Si Si O Si O O O O O Si Si Si O Si Si Si Si O O O O O O Si O O O O O O O O O O Si Si Si O O Si O O Si O O O Si O O O Hf O O Hf O O O Hf O O Hf O Hf Hf O O O O Hf Hf Hf O O O Hf Hf O O O O O O O Hf Hf Hf Hf O O Hf Hf O O O O Hf O O Hf Hf O Hf O Hf O O O Hf O O O O O O Hf O O O O O Ge O Ge O O O O O O O O O Ge O Sc Sc O Ge O Ge O Ge O", "tags": "01001011111001110110111010011010100000000111001001101010000100000110111021211212122221222112111221122222221111111222111112112112121212122222121111111111111111111111111", "positions_angstrom": [[6.782, 2.084, 7.418], [9.516, 8.493, 10.406], [2.41, 1.189, 8.216], [6.141, 0.869, 5.179], [1.17, 6.31, 11.876], [6.708, 7.78, 6.447], [5.242, 7.29, 12.211], [10.672, 0.894, 11.377], [10.046, 5.301, 9.666], [7.216, 8.269, 15.269], [0.896, 4.787, 12.536], [4.824, 8.987, 5.3], [7.979, 6.825, 6.865], [4.664, 1.973, 11.81], [4.467, 6.164, 9.932], [0.792, 6.101, 10.324], [10.348, 5.186, 8.1], [2.579, 0.292, 9.588], [8.332, 7.57, 9.768], [9.706, 1.882, 7.821], [1.632, 0.941, 10.718], [1.179, 7.008, 15.086], [8.669, 6.02, 10.144], [5.014, 4.557, 7.616], [5.229, 0.694, 10.996], [10.426, 5.354, 6.485], [1.465, 5.712, 6.033], [10.154, 3.762, 12.045], [2.11, 9.287, 9.246], [2.702, 5.34, 8.311], [9.935, 3.877, 10.462], [10.083, 3.88, 5.928], [10.661, 2.227, 12.34], [9.359, 0.531, 8.655], [7.016, 2.098, 5.806], [4.957, 0.007, 5.907], [5.346, 5.989, 5.357], [6.513, 0.741, 8.275], [1.21, 9.049, 7.939], [5.143, 7.518, 5.967], [9.977, 2.309, 6.274], [6.928, 8.081, 10.358], [10.408, 10.088, 12.322], [9.149, 4.028, 13.255], [9.336, 6.486, 5.99], [7.905, 10.429, 8.294], [4.015, 0.004, 10.209], [2.366, 6.455, 7.184], [0.948, 1.643, 5.94], [5.941, 10.141, 11.983], [6.215, 1.163, 9.796], [7.331, 5.355, 7.054], [0.179, 7.431, 12.512], [8.602, 1.874, 5.466], [4.46, 3.623, 9.894], [1.222, 7.476, 7.729], [6.362, 3.542, 5.405], [3.753, 7.246, 6.83], [2.174, 0.802, 6.62], [4.198, 6.273, 11.545], [5.979, 4.816, 6.335], [10.334, 9.829, 8.214], [5.356, 10.391, 7.504], [4.13, 4.898, 8.932], [1.809, 9.721, 6.591], [2.698, 6.772, 11.976], [5.079, 3.52, 11.447], [3.577, 0.885, 5.799], [9.531, 0.912, 10.229], [8.024, 1.636, 14.283], [9.713, 8.635, 12.005], [8.545, 7.534, 8.185], [8.933, 4.457, 21.5], [10.659, -0.875, 15.606], [3.681, 5.576, 21.797], [1.476, 8.863, 18.805], [3.632, 5.685, 19.654], [10.683, 0.324, 21.798], [3.263, 9.4, 16.637], [8.931, 6.983, 21.308], [8.237, 8.54, 12.682], [5.431, 2.992, 22.897], [5.423, 1.736, 21.314], [7.181, 6.949, 23.26], [3.681, 0.327, 21.798], [8.61, 0.898, 17.451], [7.183, 5.575, 21.792], [5.43, 8.242, 22.895], [3.684, 4.142, 23.327], [3.87, 8.213, 18.976], [2.653, 2.075, 14.815], [1.928, 6.982, 21.311], [8.787, 7.099, 19.214], [1.93, 0.284, 15.54], [5.425, 1.618, 19.119], [7.184, 4.141, 23.321], [1.929, 1.733, 21.316], [9.279, 3.66, 18.406], [10.108, 7.73, 16.176], [7.182, 0.325, 21.797], [10.682, 1.697, 23.269], [3.679, 6.949, 23.266], [7.181, 9.389, 23.324], [3.682, 9.391, 23.325], [5.431, -0.79, 21.505], [8.931, 1.733, 21.313], [4.136, 3.283, 16.865], [4.402, 8.772, 15.064], [8.813, 1.882, 19.182], [2.0, 6.967, 19.09], [7.252, -0.792, 17.818], [10.825, 1.658, 15.258], [2.13, 0.831, 17.582], [1.931, 8.238, 22.896], [8.932, 8.237, 22.894], [10.682, 9.388, 23.325], [8.875, 5.93, 17.533], [7.295, 5.756, 19.653], [1.439, 3.879, 18.505], [9.152, 0.695, 15.535], [10.626, 5.922, 19.72], [8.932, -0.792, 21.507], [7.371, 4.541, 17.651], [7.258, 3.353, 13.868], [10.681, 6.946, 23.263], [1.94, 2.082, 19.166], [3.564, 0.451, 19.614], [8.933, 2.991, 22.894], [6.893, 2.895, 18.753], [10.68, 4.14, 23.323], [8.429, 7.235, 15.179], [1.932, 2.99, 22.9], [2.956, 5.857, 17.312], [7.18, 1.7, 23.265], [3.893, 3.062, 19.28], [1.932, -0.794, 21.506], [1.934, 4.455, 21.507], [3.68, 1.7, 23.27], [10.683, 5.574, 21.794], [5.423, 6.985, 21.311], [10.664, 1.179, 19.592], [5.43, 4.459, 21.506], [7.031, 8.277, 19.224], [11.192, 6.625, 17.549], [3.891, 3.252, 15.139], [7.398, 4.036, 15.796], [2.563, 6.134, 15.582], [4.276, 4.766, 12.162], [3.059, -0.64, 14.19], [5.581, 0.33, 17.661], [10.747, 4.392, 16.128], [6.161, 8.209, 16.552], [6.201, 8.621, 14.049], [5.505, 5.338, 17.893], [2.694, 4.567, 14.775], [3.964, 6.932, 14.952], [6.533, 8.496, 12.073], [6.629, 3.669, 11.912], [5.477, 6.99, 19.217], [11.363, 3.459, 14.606], [7.882, -0.822, 15.735], [2.987, -0.805, 18.381], [5.295, 3.088, 14.246], [10.544, 4.861, 17.823], [9.147, 8.572, 17.861], [3.919, 4.529, 18.159], [7.237, 0.504, 19.667]]}, "run_times": ["melt and quench of 2 cells with the learned potential PET-MAD, 64 runs (167 atoms): 2,068 to 11,118 s each on 4 vCPUs (AMD EPYC, Intel Xeon).", "r²SCAN relaxation, 128 runs (167 atoms): 99 to 1,210 s each on 16 vCPUs (AMD EPYC, Intel Xeon).", "HSE06 single point, 4 runs (167 atoms): 429 to 736 s each on 16 vCPUs (AMD EPYC)."]}